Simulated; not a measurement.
{"series": "CoCp(CO)* (Cp is cyclopentadienyl, C5H5), on the clean faces of conductors", "what_changes": "the face", "about": "These values are gathered from the members' own records, and the series may have further members that aren't given here. A pair of members is compared in the methods that have both. The methods disagree on it if two put it in opposite orders, each by more than any stated margin, and it's otherwise too close to tell if one is within that margin. Signs are counted likewise. A percentage is null where the mean size is within the margin. Agreement between methods doesn't show that they're right.", "quantities": [{"quantity": "the energy of Co(solid) + 6 CH4(g) + H2O(g) → CoCp(CO)* + 10.5 H2(g), in eV", "methods_and_checks": ["Plane-wave PAW DFT. rev-vdW-DF2 made the structures and vibrations, from starts that learned potentials proposed, and r²SCAN+rVV10, optB88-vdW and RPBE are single points on those structures. optB88-vdW is close kin to rev-vdW-DF2, so their agreement shows little, and RPBE has no dispersion, so it binds large fragments too weakly. A star marks what is adsorbed. Each fragment is alone in its cell on a clean face, where a film that grows is crowded and rough. Energies are electronic, with no zero-point energy unless they say so. Against 9 binding energies of H, O and small molecules on Ru, Rh and Ir, derived from measurements, the mean absolute error was 0.33 eV (29% of the mean size) in rev-vdW-DF2, 0.49 (43%) in r²SCAN+rVV10, 0.33 (29%) in optB88-vdW and 0.29 (25%) in RPBE. In rev-vdW-DF2, all of them were too strong. RPBE's error is mostly that of NH₃ and two alkanes, which it binds too weakly or not at all. In rev-vdW-DF2, 7 differences between them of over 0.2 eV (0.61 on average) were 25% off, and 100% had the right sign. So rev-vdW-DF2 missed our pass mark (0.2 eV and 25%, with differences under 50% off and 85% right in sign). Trends between faces are barely tested. No measured case had a halogen, a precursor or a large ligand, or was on Mo or a compound. In all 26 whole reactions that were checked against tabulated enthalpies (of metal halides, carbonyls and RuO₄), all four methods put the way from the gaseous precursor to the film too far uphill, by a mean 1.6 to 1.9 eV a molecule (47% to 57% of the mean size). Their spread doesn't show this error, and how it's shared among the steps is unknown."], "members": [{"member": "Co(0001)", "rev-vdW-DF2": 5.93, "r²SCAN+rVV10": 6.99, "optB88-vdW": 5.86, "RPBE": 7.94}, {"member": "CoAl(110)", "rev-vdW-DF2": 5.65, "r²SCAN+rVV10": 6.5, "optB88-vdW": 5.62, "RPBE": 7.56}, {"member": "CoSi(100)", "note": "In DFT 1 of its 5 starts didn't stay whole, and the lowest of those became Co(Cp)* + CO*, so this minimum may be a high and short-lived one, whose energy is no guide to how strongly the face binds it.", "rev-vdW-DF2": 5.59, "r²SCAN+rVV10": 6.5, "optB88-vdW": 5.55, "RPBE": 7.48}, {"member": "CoSi₂(110)", "rev-vdW-DF2": 5.67, "r²SCAN+rVV10": 6.54, "optB88-vdW": 5.62, "RPBE": 7.38}, {"member": "CoSi₂(111)", "rev-vdW-DF2": 6.21, "r²SCAN+rVV10": 7.22, "optB88-vdW": 6.2, "RPBE": 8.05}], "agreement": {"margin": 0.05, "all methods but RPBE": {"on_each_member's_sign": {"agree": 5, "disagree": 0}, "on_each_pair's_order": {"agree": 7, "disagree": 0, "too_close_to_tell": 3}}, "all methods": {"on_each_member's_sign": {"agree": 5, "disagree": 0}, "on_each_pair's_order": {"agree": 7, "disagree": 1, "too_close_to_tell": 2}}, "r²SCAN+rVV10 against rev-vdW-DF2": {"on_each_member's_sign": {"agree": 5, "disagree": 0}, "on_each_pair's_order": {"agree": 7, "disagree": 0, "too_close_to_tell": 3}, "mean_difference": 0.94, "mean_absolute_difference_as_percent_of_the_mean_size": 16.2, "mean_absolute_difference_in_changes_between_members_as_percent_of_their_mean_size": 36.8}, "optB88-vdW against rev-vdW-DF2": {"on_each_member's_sign": {"agree": 5, "disagree": 0}, "on_each_pair's_order": {"agree": 9, "disagree": 0, "too_close_to_tell": 1}, "mean_difference": -0.04, "mean_absolute_difference_as_percent_of_the_mean_size": 0.7, "mean_absolute_difference_in_changes_between_members_as_percent_of_their_mean_size": 9.2}, "RPBE against rev-vdW-DF2": {"on_each_member's_sign": {"agree": 5, "disagree": 0}, "on_each_pair's_order": {"agree": 8, "disagree": 1, "too_close_to_tell": 1}, "mean_difference": 1.87, "mean_absolute_difference_as_percent_of_the_mean_size": 32.2, "mean_absolute_difference_in_changes_between_members_as_percent_of_their_mean_size": 44.1}}}]}